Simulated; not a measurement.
{"formula": "ScFeGe2", "space_group": "Pbam", "property": "electric field gradients and quadrupole couplings", "method": {"name": "r²SCAN", "program": "dft", "known_error": "In our tests on 74 crystals, none a known magnet or with a U, 83 quadrupole couplings lay typically 10% from the measured ones, but small ones can be far off, and in four salts with nearly degenerate d orbitals Fe's Mössbauer splittings were mostly 1.6 to 3 times too large."}, "notes": ["The gradients are for atoms at rest. Vzz is the tensor's principal value of largest size. A coupling is the size of eQVzz/h, for the isotope's tabulated quadrupole moment Q (Stone, IAEA, INDC(NDS)-0833, 2021). A site's number counts its element's sites in the structure's order.", "The gradients are those of the magnetic state, whose order, uneven filling of the orbitals or slight distortion can give a site a gradient or an asymmetry that the structure's symmetry forbids. Where it makes a site's atoms differ, the largest is given. An NQR line leaves out the hyperfine field of that order, which would split it.", "The remaining notes are on the crystal's structure and ground state.", "r²SCAN puts the magnetic metals Cr, Fe and Co too low in energy beside many of their compounds, so one that has been made can seem unstable, most of all where that element is among its competing phases.", "r²SCAN can give a metal moments that are too large, or that the real one lacks, and can choose the wrong order."], "caution": "Some of these results are doubtful; see the notes after them.", "values": {"sites": {"Sc1": {"Vzz_1e21_V_per_m2": -1.06, "asymmetry": 0.64, "Vzz_axis": "towards a neighbouring Ge", "isotope": "45Sc", "quadrupole_coupling_size_MHz": 5.64, "highest_NQR_line_MHz": 1.16}, "Sc2": {"Vzz_1e21_V_per_m2": 1.14, "asymmetry": 0.21, "Vzz_axis": "along c", "isotope": "45Sc", "quadrupole_coupling_size_MHz": 6.08, "highest_NQR_line_MHz": 1.3}, "Fe1": {"Vzz_1e21_V_per_m2": -0.78, "asymmetry": 0.04}, "Fe2": {"Vzz_1e21_V_per_m2": -1.68, "asymmetry": 0.88}, "Ge1": {"Vzz_1e21_V_per_m2": 11.7, "asymmetry": 0.39, "isotope": "73Ge", "quadrupole_coupling_size_MHz": 55.7, "highest_NQR_line_MHz": 9.17}, "Ge2": {"Vzz_1e21_V_per_m2": -5.89, "asymmetry": 0.66, "isotope": "73Ge", "quadrupole_coupling_size_MHz": 27.9, "highest_NQR_line_MHz": 4.49}, "Ge3": {"Vzz_1e21_V_per_m2": -15.5, "asymmetry": 0.4, "isotope": "73Ge", "quadrupole_coupling_size_MHz": 73.5, "highest_NQR_line_MHz": 12.1}, "Ge4": {"Vzz_1e21_V_per_m2": -13.0, "asymmetry": 0.66, "isotope": "73Ge", "quadrupole_coupling_size_MHz": 61.7, "highest_NQR_line_MHz": 9.92}, "Ge5": {"Vzz_1e21_V_per_m2": -3.37, "asymmetry": 0.59, "isotope": "73Ge", "quadrupole_coupling_size_MHz": 16.0, "highest_NQR_line_MHz": 2.59}}}, "structure": {"cell": {"a": 9.292, "b": 10.079, "c": 8.049}, "sites": [["Sc", "4g", 0.1655, 0.18, 0], ["Sc", "8i", 0.1705, 0.4541, 0.2427], ["Fe", "4e", 0, 0, 0.2457], ["Fe", "8i", 0.0822, 0.754, 0.2492], ["Ge", "4g", 0.0407, 0.622, 0], ["Ge", "4g", 0.1327, 0.9002, 0], ["Ge", "4h", 0.0434, 0.623, 0.5], ["Ge", "4h", 0.1275, 0.9065, 0.5], ["Ge", "8i", 0.1675, 0.1825, 0.3449]], "relaxed_in": "r²SCAN", "starting_structure": "a calculated one from the Materials Project"}, "ground_state": {"method": "r²SCAN", "program": "dft", "energy_above_hull_meV_per_atom": 9, "magnetic_order": "antiferromagnetic"}, "notes_on_the_results": {"notes": ["At Fe1, Fe2, Ge1, Ge2, Ge3, Ge4 and Ge5, a coarser mesh of k-points may change the gradient by up to a quarter, or by 0.04 × 10²¹ V/m² where it is small.", "Where the asymmetry is near 1, Vzz's sign and axis say little."]}, "run_times": {"this_property": ["r²SCAN single point with electric field gradients, 2 runs (48 atoms, spin-polarised): 7.5 min (72 k-points) and 18 min (150 k-points) on 16 vCPUs (AMD EPYC)."]}}